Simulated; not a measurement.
{"series": "A dangling bond takes a halogen from a molecule (the surface: Si(100)-(2×1), with one F on each dimer atom; the site: 1; the atom's end groups: none; the atom's bonds to the solid: 3)", "what_changes": "the etchant", "about": "These values are gathered from the members' own records, and the series may have further members that aren't given here. A pair of members is compared in the methods that have both. The methods disagree on it if two put it in opposite orders, each by more than any stated margin, and it's otherwise too close to tell if one is within that margin. Signs are counted likewise. A percentage is null where the mean size is within the margin. Agreement between methods doesn't show that they're right.", "quantities": [{"quantity": "the barrier from the lowest earlier minimum on the surface to the saddle, in eV", "methods_and_checks": [{"for": ["Br₂"], "about": "Plane-wave PAW DFT on slabs in VASP 6.6.1, with no zero-point terms. A learned potential proposed the structures, r²SCAN+rVV10 converged them, and any other method is a single point on those. For five abstractions of H from silanes and germane by H or Br atoms in the gas, whose measured activation energies are 0.03 to 0.22 eV, r²SCAN+rVV10 and HSE06-D3(BJ) gave no barrier, and CCSD(T) on r²SCAN+rVV10's paths was 67% too low, so all missed our mark. These checks, and any counts of repeated searches, are from calculations in our DFT code, another code. The quickest 26 of 28 steps that were searched afresh in both codes had the same sort of outcome, though in one a search found only a part of the path. Their r²SCAN+rVV10 barriers and other energies differed by a mean 0.018 eV (under 2%), and by at most 0.05 eV but for two reaction energies (0.13 and 0.28 eV), whose searches probably found different products. The other 2 weren't compared. RPBE has no dispersion term, so can put a state that dispersion binds, as it does a large adsorbed molecule, far too high. The methods' agreement is therefore also counted without it."}, {"for": ["CF₃I", "CH₂F₂", "CH₃Cl", "FNO", "HCl", "NF₃", "SF₄", "XeF₂"], "about": "Plane-wave PAW DFT on slabs in VASP 6.6.1, with no zero-point terms. A learned potential proposed the structures, r²SCAN+rVV10 converged them, and any other method is a single point on those. For five abstractions of H from silanes and germane by H or Br atoms in the gas, whose measured activation energies are 0.03 to 0.22 eV, r²SCAN+rVV10 and HSE06-D3(BJ) gave no barrier, and CCSD(T) on r²SCAN+rVV10's paths was 67% too low, so all missed our mark. These checks, and any counts of repeated searches, are from calculations in our DFT code, another code. The quickest 26 of 28 steps that were searched afresh in both codes had the same sort of outcome, though in one a search found only a part of the path. Their r²SCAN+rVV10 barriers and other energies differed by a mean 0.018 eV (under 2%), and by at most 0.05 eV but for two reaction energies (0.13 and 0.28 eV), whose searches probably found different products. The other 2 weren't compared. RPBE has no dispersion term, so can put a state that dispersion binds, as it does a large adsorbed molecule, far too high. The methods' agreement is therefore also counted without it. A value “on a cluster” is a hybrid's on the slab, corrected to the named method on a cluster that is cut from it, and so isn't independent of that hybrid's."}], "members": [{"member": "Br₂", "note": "A path with no barrier was found."}, {"member": "CF₃I", "note": "A path with no barrier was found."}, {"member": "CH₂F₂", "note": "Its own record lists a doubt.", "r²SCAN+rVV10": 0.87, "HSE06-D3(BJ)": 1.08, "rev-vdW-DF2": 0.7, "RPBE": 0.81}, {"member": "CH₃Cl", "note": "Its own record lists a doubt.", "r²SCAN+rVV10": 0.31, "CCSD(T) on a cluster": 0.57, "HSE06-D3(BJ)": 0.45, "rev-vdW-DF2": 0.25, "RPBE": 0.06, "ωB97M-V on a cluster": 0.59}, {"member": "FNO", "note": "A path with no barrier was found."}, {"member": "HCl", "note": "Its own record lists a doubt.", "r²SCAN+rVV10": 0.89, "CCSD(T) on a cluster": 1.19, "HSE06-D3(BJ)": 1.01, "rev-vdW-DF2": 0.87, "RPBE": 0.78, "ωB97M-V on a cluster": 1.14}, {"member": "NF₃", "note": "Its own record lists a doubt.", "r²SCAN+rVV10": 0.2, "CCSD(T) on a cluster": 0.44, "HSE06-D3(BJ)": 0.29, "rev-vdW-DF2": 0.06, "RPBE": -0.02, "ωB97M-V on a cluster": 0.41}, {"member": "SF₄", "note": "Its own record lists a doubt.", "r²SCAN+rVV10": 0.35, "CCSD(T) on a cluster": 0.28, "HSE06-D3(BJ)": 0.31, "rev-vdW-DF2": 0.23, "RPBE": 0.06, "ωB97M-V on a cluster": 0.25}, {"member": "XeF₂", "note": "A path with no barrier was found."}], "agreement": {"margin": 0.03, "all methods but RPBE and CCSD(T) on a cluster and ωB97M-V on a cluster": {"on_each_member's_sign": {"agree": 5, "disagree": 0}, "on_each_pair's_order": {"agree": 7, "disagree": 2, "too_close_to_tell": 1}}, "all methods": {"on_each_member's_sign": {"agree": 4, "disagree": 0, "too_close_to_tell": 1}, "on_each_pair's_order": {"agree": 7, "disagree": 3}}, "HSE06-D3(BJ) against r²SCAN+rVV10": {"on_each_member's_sign": {"agree": 5, "disagree": 0}, "on_each_pair's_order": {"agree": 7, "disagree": 1, "too_close_to_tell": 2}, "mean_difference": 0.104, "mean_absolute_difference_as_percent_of_the_mean_size": 22.9, "mean_absolute_difference_in_changes_between_members_as_percent_of_their_mean_size": 28.4}, "rev-vdW-DF2 against r²SCAN+rVV10": {"on_each_member's_sign": {"agree": 5, "disagree": 0}, "on_each_pair's_order": {"agree": 8, "disagree": 0, "too_close_to_tell": 2}, "mean_difference": -0.102, "mean_absolute_difference_as_percent_of_the_mean_size": 19.5, "mean_absolute_difference_in_changes_between_members_as_percent_of_their_mean_size": 19.6}, "RPBE against r²SCAN+rVV10": {"on_each_member's_sign": {"agree": 4, "disagree": 0, "too_close_to_tell": 1}, "on_each_pair's_order": {"agree": 8, "disagree": 0, "too_close_to_tell": 2}, "mean_difference": -0.186, "mean_absolute_difference_as_percent_of_the_mean_size": 35.5, "mean_absolute_difference_in_changes_between_members_as_percent_of_their_mean_size": 30.9}, "CCSD(T) on a cluster against r²SCAN+rVV10": {"on_each_member's_sign": {"agree": 4, "disagree": 0}, "on_each_pair's_order": {"agree": 4, "disagree": 2}, "mean_difference": 0.182, "mean_absolute_difference_as_percent_of_the_mean_size": 49.7, "mean_absolute_difference_in_changes_between_members_as_percent_of_their_mean_size": 53.6}, "ωB97M-V on a cluster against r²SCAN+rVV10": {"on_each_member's_sign": {"agree": 4, "disagree": 0}, "on_each_pair's_order": {"agree": 4, "disagree": 2}, "mean_difference": 0.16, "mean_absolute_difference_as_percent_of_the_mean_size": 48.0, "mean_absolute_difference_in_changes_between_members_as_percent_of_their_mean_size": 55.9}}}, {"quantity": "the largest rise on the whole way from the reactants to the products, any desorption included, in eV", "methods_and_checks": [{"for": ["Br₂"], "about": "Plane-wave PAW DFT on slabs in VASP 6.6.1, with no zero-point terms. A learned potential proposed the structures, r²SCAN+rVV10 converged them, and any other method is a single point on those. For five abstractions of H from silanes and germane by H or Br atoms in the gas, whose measured activation energies are 0.03 to 0.22 eV, r²SCAN+rVV10 and HSE06-D3(BJ) gave no barrier, and CCSD(T) on r²SCAN+rVV10's paths was 67% too low, so all missed our mark. These checks, and any counts of repeated searches, are from calculations in our DFT code, another code. The quickest 26 of 28 steps that were searched afresh in both codes had the same sort of outcome, though in one a search found only a part of the path. Their r²SCAN+rVV10 barriers and other energies differed by a mean 0.018 eV (under 2%), and by at most 0.05 eV but for two reaction energies (0.13 and 0.28 eV), whose searches probably found different products. The other 2 weren't compared. RPBE has no dispersion term, so can put a state that dispersion binds, as it does a large adsorbed molecule, far too high. The methods' agreement is therefore also counted without it."}, {"for": ["CF₃I", "CH₂F₂", "CH₃Cl", "FNO", "HCl", "NF₃", "SF₄", "XeF₂"], "about": "Plane-wave PAW DFT on slabs in VASP 6.6.1, with no zero-point terms. A learned potential proposed the structures, r²SCAN+rVV10 converged them, and any other method is a single point on those. For five abstractions of H from silanes and germane by H or Br atoms in the gas, whose measured activation energies are 0.03 to 0.22 eV, r²SCAN+rVV10 and HSE06-D3(BJ) gave no barrier, and CCSD(T) on r²SCAN+rVV10's paths was 67% too low, so all missed our mark. These checks, and any counts of repeated searches, are from calculations in our DFT code, another code. The quickest 26 of 28 steps that were searched afresh in both codes had the same sort of outcome, though in one a search found only a part of the path. Their r²SCAN+rVV10 barriers and other energies differed by a mean 0.018 eV (under 2%), and by at most 0.05 eV but for two reaction energies (0.13 and 0.28 eV), whose searches probably found different products. The other 2 weren't compared. RPBE has no dispersion term, so can put a state that dispersion binds, as it does a large adsorbed molecule, far too high. The methods' agreement is therefore also counted without it. A value “on a cluster” is a hybrid's on the slab, corrected to the named method on a cluster that is cut from it, and so isn't independent of that hybrid's."}], "members": [{"member": "Br₂", "note": "Other bonds changed too, so its value isn't this step's."}, {"member": "CF₃I", "note": "No saddle was found. Its own record lists a doubt.", "r²SCAN+rVV10": 0.14, "HSE06-D3(BJ)": 0.1, "rev-vdW-DF2": 0.13, "RPBE": 0.0, "ωB97M-V on a cluster": 0.09}, {"member": "CH₂F₂", "note": "Its own record lists a doubt.", "r²SCAN+rVV10": 0.87, "HSE06-D3(BJ)": 1.08, "rev-vdW-DF2": 0.7, "RPBE": 0.9}, {"member": "CH₃Cl", "note": "Its own record lists a doubt.", "r²SCAN+rVV10": 0.31, "CCSD(T) on a cluster": 0.57, "HSE06-D3(BJ)": 0.45, "rev-vdW-DF2": 0.25, "RPBE": 0.29, "ωB97M-V on a cluster": 0.59}, {"member": "FNO", "note": "Other bonds changed too, so its value isn't this step's."}, {"member": "HCl", "note": "Its own record lists a doubt.", "r²SCAN+rVV10": 0.89, "CCSD(T) on a cluster": 1.19, "HSE06-D3(BJ)": 1.01, "rev-vdW-DF2": 0.87, "RPBE": 0.92, "ωB97M-V on a cluster": 1.14}, {"member": "NF₃", "note": "Its own record lists a doubt.", "r²SCAN+rVV10": 0.2, "CCSD(T) on a cluster": 0.44, "HSE06-D3(BJ)": 0.29, "rev-vdW-DF2": 0.12, "RPBE": 0.2, "ωB97M-V on a cluster": 0.41}, {"member": "SF₄", "note": "Its own record lists a doubt.", "r²SCAN+rVV10": 0.44, "CCSD(T) on a cluster": 0.35, "HSE06-D3(BJ)": 0.32, "rev-vdW-DF2": 0.35, "RPBE": 0.37, "ωB97M-V on a cluster": 0.37}, {"member": "XeF₂", "note": "A path with no barrier was found. The rise from the adsorbed complex is unknown."}], "agreement": {"margin": 0.03, "all methods but RPBE and ωB97M-V on a cluster and CCSD(T) on a cluster": {"on_each_member's_sign": {"agree": 6, "disagree": 0}, "on_each_pair's_order": {"agree": 11, "disagree": 2, "too_close_to_tell": 2}}, "all methods": {"on_each_member's_sign": {"agree": 5, "disagree": 0, "too_close_to_tell": 1}, "on_each_pair's_order": {"agree": 11, "disagree": 3, "too_close_to_tell": 1}}, "HSE06-D3(BJ) against r²SCAN+rVV10": {"on_each_member's_sign": {"agree": 6, "disagree": 0}, "on_each_pair's_order": {"agree": 12, "disagree": 1, "too_close_to_tell": 2}, "mean_difference": 0.0667, "mean_absolute_difference_as_percent_of_the_mean_size": 25.3, "mean_absolute_difference_in_changes_between_members_as_percent_of_their_mean_size": 37.7}, "rev-vdW-DF2 against r²SCAN+rVV10": {"on_each_member's_sign": {"agree": 6, "disagree": 0}, "on_each_pair's_order": {"agree": 13, "disagree": 0, "too_close_to_tell": 2}, "mean_difference": -0.0717, "mean_absolute_difference_as_percent_of_the_mean_size": 15.1, "mean_absolute_difference_in_changes_between_members_as_percent_of_their_mean_size": 17.5}, "RPBE against r²SCAN+rVV10": {"on_each_member's_sign": {"agree": 5, "disagree": 0, "too_close_to_tell": 1}, "on_each_pair's_order": {"agree": 14, "disagree": 0, "too_close_to_tell": 1}, "mean_difference": -0.0283, "mean_absolute_difference_as_percent_of_the_mean_size": 10.2, "mean_absolute_difference_in_changes_between_members_as_percent_of_their_mean_size": 19.9}, "ωB97M-V on a cluster against r²SCAN+rVV10": {"on_each_member's_sign": {"agree": 5, "disagree": 0}, "on_each_pair's_order": {"agree": 8, "disagree": 2}, "mean_difference": 0.124, "mean_absolute_difference_as_percent_of_the_mean_size": 43.4, "mean_absolute_difference_in_changes_between_members_as_percent_of_their_mean_size": 57.5}, "CCSD(T) on a cluster against r²SCAN+rVV10": {"on_each_member's_sign": {"agree": 4, "disagree": 0}, "on_each_pair's_order": {"agree": 4, "disagree": 2}, "mean_difference": 0.177, "mean_absolute_difference_as_percent_of_the_mean_size": 48.4, "mean_absolute_difference_in_changes_between_members_as_percent_of_their_mean_size": 54.1}}}, {"quantity": "the saddle's energy from the gas, in eV", "methods_and_checks": [{"for": ["Br₂"], "about": "Plane-wave PAW DFT on slabs in VASP 6.6.1, with no zero-point terms. A learned potential proposed the structures, r²SCAN+rVV10 converged them, and any other method is a single point on those. For five abstractions of H from silanes and germane by H or Br atoms in the gas, whose measured activation energies are 0.03 to 0.22 eV, r²SCAN+rVV10 and HSE06-D3(BJ) gave no barrier, and CCSD(T) on r²SCAN+rVV10's paths was 67% too low, so all missed our mark. These checks, and any counts of repeated searches, are from calculations in our DFT code, another code. The quickest 26 of 28 steps that were searched afresh in both codes had the same sort of outcome, though in one a search found only a part of the path. Their r²SCAN+rVV10 barriers and other energies differed by a mean 0.018 eV (under 2%), and by at most 0.05 eV but for two reaction energies (0.13 and 0.28 eV), whose searches probably found different products. The other 2 weren't compared. RPBE has no dispersion term, so can put a state that dispersion binds, as it does a large adsorbed molecule, far too high. The methods' agreement is therefore also counted without it."}, {"for": ["CF₃I", "CH₂F₂", "CH₃Cl", "FNO", "HCl", "NF₃", "SF₄", "XeF₂"], "about": "Plane-wave PAW DFT on slabs in VASP 6.6.1, with no zero-point terms. A learned potential proposed the structures, r²SCAN+rVV10 converged them, and any other method is a single point on those. For five abstractions of H from silanes and germane by H or Br atoms in the gas, whose measured activation energies are 0.03 to 0.22 eV, r²SCAN+rVV10 and HSE06-D3(BJ) gave no barrier, and CCSD(T) on r²SCAN+rVV10's paths was 67% too low, so all missed our mark. These checks, and any counts of repeated searches, are from calculations in our DFT code, another code. The quickest 26 of 28 steps that were searched afresh in both codes had the same sort of outcome, though in one a search found only a part of the path. Their r²SCAN+rVV10 barriers and other energies differed by a mean 0.018 eV (under 2%), and by at most 0.05 eV but for two reaction energies (0.13 and 0.28 eV), whose searches probably found different products. The other 2 weren't compared. RPBE has no dispersion term, so can put a state that dispersion binds, as it does a large adsorbed molecule, far too high. The methods' agreement is therefore also counted without it. A value “on a cluster” is a hybrid's on the slab, corrected to the named method on a cluster that is cut from it, and so isn't independent of that hybrid's."}], "members": [{"member": "Br₂", "note": "A path with no barrier was found."}, {"member": "CF₃I", "note": "A path with no barrier was found."}, {"member": "CH₂F₂", "note": "Its own record lists a doubt.", "r²SCAN+rVV10": 0.42, "HSE06-D3(BJ)": 0.72, "rev-vdW-DF2": 0.31, "RPBE": 0.9}, {"member": "CH₃Cl", "note": "Its own record lists a doubt.", "r²SCAN+rVV10": -0.08, "CCSD(T) on a cluster": 0.23, "HSE06-D3(BJ)": 0.07, "rev-vdW-DF2": -0.12, "RPBE": 0.29, "ωB97M-V on a cluster": 0.23}, {"member": "FNO", "note": "A path with no barrier was found."}, {"member": "HCl", "note": "Its own record lists a doubt.", "r²SCAN+rVV10": 0.59, "CCSD(T) on a cluster": 0.92, "HSE06-D3(BJ)": 0.71, "rev-vdW-DF2": 0.59, "RPBE": 0.92, "ωB97M-V on a cluster": 0.86}, {"member": "NF₃", "note": "Its own record lists a doubt.", "r²SCAN+rVV10": -0.06, "CCSD(T) on a cluster": 0.31, "HSE06-D3(BJ)": 0.16, "rev-vdW-DF2": -0.13, "RPBE": 0.19, "ωB97M-V on a cluster": 0.28}, {"member": "SF₄", "note": "Its own record lists a doubt.", "r²SCAN+rVV10": -0.12, "CCSD(T) on a cluster": 0.23, "HSE06-D3(BJ)": 0.06, "rev-vdW-DF2": -0.17, "RPBE": 0.37, "ωB97M-V on a cluster": 0.13}, {"member": "XeF₂", "note": "A path with no barrier was found."}], "agreement": {"margin": 0.03, "all methods but RPBE and CCSD(T) on a cluster and ωB97M-V on a cluster": {"on_each_member's_sign": {"agree": 2, "disagree": 3}, "on_each_pair's_order": {"agree": 7, "disagree": 0, "too_close_to_tell": 3}}, "all methods": {"on_each_member's_sign": {"agree": 2, "disagree": 3}, "on_each_pair's_order": {"agree": 6, "disagree": 3, "too_close_to_tell": 1}}, "HSE06-D3(BJ) against r²SCAN+rVV10": {"on_each_member's_sign": {"agree": 2, "disagree": 3}, "on_each_pair's_order": {"agree": 7, "disagree": 0, "too_close_to_tell": 3}, "mean_difference": 0.194, "mean_absolute_difference_as_percent_of_the_mean_size": 76.4, "mean_absolute_difference_in_changes_between_members_as_percent_of_their_mean_size": 22.4}, "rev-vdW-DF2 against r²SCAN+rVV10": {"on_each_member's_sign": {"agree": 5, "disagree": 0}, "on_each_pair's_order": {"agree": 9, "disagree": 0, "too_close_to_tell": 1}, "mean_difference": -0.054, "mean_absolute_difference_as_percent_of_the_mean_size": 21.3, "mean_absolute_difference_in_changes_between_members_as_percent_of_their_mean_size": 13.0}, "RPBE against r²SCAN+rVV10": {"on_each_member's_sign": {"agree": 2, "disagree": 3}, "on_each_pair's_order": {"agree": 6, "disagree": 2, "too_close_to_tell": 2}, "mean_difference": 0.384, "mean_absolute_difference_as_percent_of_the_mean_size": 151.2, "mean_absolute_difference_in_changes_between_members_as_percent_of_their_mean_size": 32.8}, "CCSD(T) on a cluster against r²SCAN+rVV10": {"on_each_member's_sign": {"agree": 1, "disagree": 3}, "on_each_pair's_order": {"agree": 4, "disagree": 0, "too_close_to_tell": 2}, "mean_difference": 0.34, "mean_absolute_difference_as_percent_of_the_mean_size": 160.0, "mean_absolute_difference_in_changes_between_members_as_percent_of_their_mean_size": 9.3}, "ωB97M-V on a cluster against r²SCAN+rVV10": {"on_each_member's_sign": {"agree": 1, "disagree": 3}, "on_each_pair's_order": {"agree": 5, "disagree": 0, "too_close_to_tell": 1}, "mean_difference": 0.292, "mean_absolute_difference_as_percent_of_the_mean_size": 137.6, "mean_absolute_difference_in_changes_between_members_as_percent_of_their_mean_size": 14.4}}}, {"quantity": "the reaction energy, in eV", "methods_and_checks": [{"for": ["Br₂"], "about": "Plane-wave PAW DFT on slabs in VASP 6.6.1, with no zero-point terms. A learned potential proposed the structures, r²SCAN+rVV10 converged them, and any other method is a single point on those. For five abstractions of H from silanes and germane by H or Br atoms in the gas, whose measured activation energies are 0.03 to 0.22 eV, r²SCAN+rVV10 and HSE06-D3(BJ) gave no barrier, and CCSD(T) on r²SCAN+rVV10's paths was 67% too low, so all missed our mark. These checks, and any counts of repeated searches, are from calculations in our DFT code, another code. The quickest 26 of 28 steps that were searched afresh in both codes had the same sort of outcome, though in one a search found only a part of the path. Their r²SCAN+rVV10 barriers and other energies differed by a mean 0.018 eV (under 2%), and by at most 0.05 eV but for two reaction energies (0.13 and 0.28 eV), whose searches probably found different products. The other 2 weren't compared. RPBE has no dispersion term, so can put a state that dispersion binds, as it does a large adsorbed molecule, far too high. The methods' agreement is therefore also counted without it."}, {"for": ["CF₃I", "CH₂F₂", "CH₃Cl", "FNO", "HCl", "NF₃", "SF₄", "XeF₂"], "about": "Plane-wave PAW DFT on slabs in VASP 6.6.1, with no zero-point terms. A learned potential proposed the structures, r²SCAN+rVV10 converged them, and any other method is a single point on those. For five abstractions of H from silanes and germane by H or Br atoms in the gas, whose measured activation energies are 0.03 to 0.22 eV, r²SCAN+rVV10 and HSE06-D3(BJ) gave no barrier, and CCSD(T) on r²SCAN+rVV10's paths was 67% too low, so all missed our mark. These checks, and any counts of repeated searches, are from calculations in our DFT code, another code. The quickest 26 of 28 steps that were searched afresh in both codes had the same sort of outcome, though in one a search found only a part of the path. Their r²SCAN+rVV10 barriers and other energies differed by a mean 0.018 eV (under 2%), and by at most 0.05 eV but for two reaction energies (0.13 and 0.28 eV), whose searches probably found different products. The other 2 weren't compared. RPBE has no dispersion term, so can put a state that dispersion binds, as it does a large adsorbed molecule, far too high. The methods' agreement is therefore also counted without it. A value “on a cluster” is a hybrid's on the slab, corrected to the named method on a cluster that is cut from it, and so isn't independent of that hybrid's."}], "members": [{"member": "Br₂", "note": "Its own record lists a doubt.", "r²SCAN+rVV10": -1.38, "HSE06-D3(BJ)": -1.4, "rev-vdW-DF2": -1.2, "RPBE": -1.03}, {"member": "CF₃I", "note": "Its own record lists a doubt.", "r²SCAN+rVV10": -0.61, "HSE06-D3(BJ)": -0.71, "rev-vdW-DF2": -0.48, "RPBE": -0.34, "ωB97M-V on a cluster": -0.61}, {"member": "CH₂F₂", "note": "Its own record lists a doubt.", "r²SCAN+rVV10": -0.56, "CCSD(T) on a cluster": -0.51, "HSE06-D3(BJ)": -0.37, "rev-vdW-DF2": -0.38, "RPBE": -0.39, "ωB97M-V on a cluster": -0.51}, {"member": "CH₃Cl", "note": "Its own record lists a doubt.", "r²SCAN+rVV10": -0.53, "CCSD(T) on a cluster": -0.46, "HSE06-D3(BJ)": -0.37, "rev-vdW-DF2": -0.29, "RPBE": -0.18, "ωB97M-V on a cluster": -0.46}, {"member": "FNO", "note": "Its own record lists a doubt.", "r²SCAN+rVV10": -2.79, "HSE06-D3(BJ)": -2.88, "rev-vdW-DF2": -2.49, "RPBE": -2.42, "ωB97M-V on a cluster": -3.15}, {"member": "HCl", "note": "Its own record lists a doubt.", "r²SCAN+rVV10": 0.4, "CCSD(T) on a cluster": 0.43, "HSE06-D3(BJ)": 0.38, "rev-vdW-DF2": 0.51, "RPBE": 0.67, "ωB97M-V on a cluster": 0.34}, {"member": "NF₃", "note": "Its own record lists a doubt.", "r²SCAN+rVV10": -3.15, "CCSD(T) on a cluster": -3.24, "HSE06-D3(BJ)": -3.09, "rev-vdW-DF2": -2.91, "RPBE": -2.9, "ωB97M-V on a cluster": -3.22}, {"member": "SF₄", "note": "Its own record lists a doubt.", "r²SCAN+rVV10": -1.63, "CCSD(T) on a cluster": -1.6, "HSE06-D3(BJ)": -1.54, "rev-vdW-DF2": -1.62, "RPBE": -1.66, "ωB97M-V on a cluster": -1.61}, {"member": "XeF₂", "note": "Its own record lists a doubt.", "r²SCAN+rVV10": -3.17, "CCSD(T) on a cluster": -3.14, "HSE06-D3(BJ)": -3.17, "rev-vdW-DF2": -2.87, "RPBE": -2.88, "ωB97M-V on a cluster": -3.4}], "agreement": {"margin": 0.03, "all methods but RPBE and ωB97M-V on a cluster and CCSD(T) on a cluster": {"on_each_member's_sign": {"agree": 9, "disagree": 0}, "on_each_pair's_order": {"agree": 34, "disagree": 1, "too_close_to_tell": 1}}, "all methods": {"on_each_member's_sign": {"agree": 9, "disagree": 0}, "on_each_pair's_order": {"agree": 33, "disagree": 2, "too_close_to_tell": 1}}, "HSE06-D3(BJ) against r²SCAN+rVV10": {"on_each_member's_sign": {"agree": 9, "disagree": 0}, "on_each_pair's_order": {"agree": 34, "disagree": 0, "too_close_to_tell": 2}, "mean_difference": 0.03, "mean_absolute_difference_as_percent_of_the_mean_size": 5.1, "mean_absolute_difference_in_changes_between_members_as_percent_of_their_mean_size": 8.0}, "rev-vdW-DF2 against r²SCAN+rVV10": {"on_each_member's_sign": {"agree": 9, "disagree": 0}, "on_each_pair's_order": {"agree": 34, "disagree": 0, "too_close_to_tell": 2}, "mean_difference": 0.188, "mean_absolute_difference_as_percent_of_the_mean_size": 11.9, "mean_absolute_difference_in_changes_between_members_as_percent_of_their_mean_size": 7.3}, "RPBE against r²SCAN+rVV10": {"on_each_member's_sign": {"agree": 9, "disagree": 0}, "on_each_pair's_order": {"agree": 33, "disagree": 1, "too_close_to_tell": 2}, "mean_difference": 0.254, "mean_absolute_difference_as_percent_of_the_mean_size": 16.5, "mean_absolute_difference_in_changes_between_members_as_percent_of_their_mean_size": 8.5}, "ωB97M-V on a cluster against r²SCAN+rVV10": {"on_each_member's_sign": {"agree": 8, "disagree": 0}, "on_each_pair's_order": {"agree": 26, "disagree": 0, "too_close_to_tell": 2}, "mean_difference": -0.0725, "mean_absolute_difference_as_percent_of_the_mean_size": 6.7, "mean_absolute_difference_in_changes_between_members_as_percent_of_their_mean_size": 10.3}, "CCSD(T) on a cluster against r²SCAN+rVV10": {"on_each_member's_sign": {"agree": 6, "disagree": 0}, "on_each_pair's_order": {"agree": 13, "disagree": 0, "too_close_to_tell": 2}, "mean_difference": 0.02, "mean_absolute_difference_as_percent_of_the_mean_size": 3.2, "mean_absolute_difference_in_changes_between_members_as_percent_of_their_mean_size": 3.2}}}, {"quantity": "the adsorption energy, in eV", "methods_and_checks": ["Plane-wave PAW DFT on slabs in VASP 6.6.1, with no zero-point terms. A learned potential proposed the structures, r²SCAN+rVV10 converged them, and any other method is a single point on those. For five abstractions of H from silanes and germane by H or Br atoms in the gas, whose measured activation energies are 0.03 to 0.22 eV, r²SCAN+rVV10 and HSE06-D3(BJ) gave no barrier, and CCSD(T) on r²SCAN+rVV10's paths was 67% too low, so all missed our mark. These checks, and any counts of repeated searches, are from calculations in our DFT code, another code. The quickest 26 of 28 steps that were searched afresh in both codes had the same sort of outcome, though in one a search found only a part of the path. Their r²SCAN+rVV10 barriers and other energies differed by a mean 0.018 eV (under 2%), and by at most 0.05 eV but for two reaction energies (0.13 and 0.28 eV), whose searches probably found different products. The other 2 weren't compared. RPBE has no dispersion term, so can put a state that dispersion binds, as it does a large adsorbed molecule, far too high. The methods' agreement is therefore also counted without it. A value “on a cluster” is a hybrid's on the slab, corrected to the named method on a cluster that is cut from it, and so isn't independent of that hybrid's."], "members": [{"member": "CH₂F₂", "note": "Its own record lists a doubt.", "r²SCAN+rVV10": -0.46, "CCSD(T) on a cluster": -0.36, "HSE06-D3(BJ)": -0.36, "rev-vdW-DF2": -0.39, "RPBE": 0.09, "ωB97M-V on a cluster": -0.37}, {"member": "CH₃Cl", "note": "Its own record lists a doubt.", "r²SCAN+rVV10": -0.39, "CCSD(T) on a cluster": -0.34, "HSE06-D3(BJ)": -0.37, "rev-vdW-DF2": -0.37, "RPBE": 0.22, "ωB97M-V on a cluster": -0.36}, {"member": "HCl", "note": "Its own record lists a doubt.", "r²SCAN+rVV10": -0.3, "CCSD(T) on a cluster": -0.27, "HSE06-D3(BJ)": -0.3, "rev-vdW-DF2": -0.29, "RPBE": 0.14, "ωB97M-V on a cluster": -0.29}, {"member": "NF₃", "note": "Its own record lists a doubt.", "r²SCAN+rVV10": -0.27, "CCSD(T) on a cluster": -0.13, "HSE06-D3(BJ)": -0.13, "rev-vdW-DF2": -0.19, "RPBE": 0.2, "ωB97M-V on a cluster": -0.13}, {"member": "SF₄", "note": "Its own record lists a doubt. The gas is whole there, but already has a chemical bond to the surface.", "r²SCAN+rVV10": -0.47, "CCSD(T) on a cluster": -0.05, "HSE06-D3(BJ)": -0.24, "rev-vdW-DF2": -0.4, "RPBE": 0.3, "ωB97M-V on a cluster": -0.11}, {"member": "XeF₂", "note": "Its own record lists a doubt.", "r²SCAN+rVV10": -0.59, "CCSD(T) on a cluster": -0.53, "HSE06-D3(BJ)": -0.55, "rev-vdW-DF2": -0.54, "RPBE": 0.04, "ωB97M-V on a cluster": -0.54}], "agreement": {"margin": 0.03, "all methods but CCSD(T) on a cluster and RPBE and ωB97M-V on a cluster": {"on_each_member's_sign": {"agree": 6, "disagree": 0}, "on_each_pair's_order": {"agree": 10, "disagree": 2, "too_close_to_tell": 3}}, "all methods": {"on_each_member's_sign": {"agree": 0, "disagree": 6}, "on_each_pair's_order": {"agree": 7, "disagree": 4, "too_close_to_tell": 4}}, "HSE06-D3(BJ) against r²SCAN+rVV10": {"on_each_member's_sign": {"agree": 6, "disagree": 0}, "on_each_pair's_order": {"agree": 10, "disagree": 2, "too_close_to_tell": 3}, "mean_difference": 0.0883, "mean_absolute_difference_as_percent_of_the_mean_size": 21.4, "mean_absolute_difference_in_changes_between_members_as_percent_of_their_mean_size": 72.0}, "rev-vdW-DF2 against r²SCAN+rVV10": {"on_each_member's_sign": {"agree": 6, "disagree": 0}, "on_each_pair's_order": {"agree": 11, "disagree": 0, "too_close_to_tell": 4}, "mean_difference": 0.05, "mean_absolute_difference_as_percent_of_the_mean_size": 12.1, "mean_absolute_difference_in_changes_between_members_as_percent_of_their_mean_size": 23.9}, "CCSD(T) on a cluster against r²SCAN+rVV10": {"on_each_member's_sign": {"agree": 6, "disagree": 0}, "on_each_pair's_order": {"agree": 9, "disagree": 3, "too_close_to_tell": 3}, "mean_difference": 0.133, "mean_absolute_difference_as_percent_of_the_mean_size": 32.3, "mean_absolute_difference_in_changes_between_members_as_percent_of_their_mean_size": 103.7}, "RPBE against r²SCAN+rVV10": {"on_each_member's_sign": {"agree": 0, "disagree": 6}, "on_each_pair's_order": {"agree": 8, "disagree": 4, "too_close_to_tell": 3}, "mean_difference": 0.578, "mean_absolute_difference_as_percent_of_the_mean_size": 139.9, "mean_absolute_difference_in_changes_between_members_as_percent_of_their_mean_size": 100.5}, "ωB97M-V on a cluster against r²SCAN+rVV10": {"on_each_member's_sign": {"agree": 6, "disagree": 0}, "on_each_pair's_order": {"agree": 9, "disagree": 2, "too_close_to_tell": 4}, "mean_difference": 0.113, "mean_absolute_difference_as_percent_of_the_mean_size": 27.4, "mean_absolute_difference_in_changes_between_members_as_percent_of_their_mean_size": 97.2}}}]}